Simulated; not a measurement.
{"formula": "RuP4", "space_group": "P2_1/c", "property": "refractive index and optical absorption", "method": {"name": "r²SCAN by independent particles, moved to HSE06's gap, without excitons, local fields, phonons or spin–orbit coupling", "program": "dft", "known_error": "In our tests on 54 crystals with direct gaps over 1.2 eV, it missed the refractive index measured below the gap by 3% on average, while Abbe numbers were about a quarter too high, and absorption near the edge was often only half the measured."}, "notes": ["The onsets share the error of HSE06's gap. In our tests on 13 compounds of Ru, Rh or Os without moments, to which it gave under 2.3 eV, HSE06's gap was always wider than the measured one, by 0.35 eV on average.", "Coordinates of k are in the reciprocal axes of the conventional cell."], "caution": "Some of these results are doubtful; see the notes after them.", "structure": {"cell": {"a": 4.703, "b": 4.691, "c": 7.122, "beta": 99.49}, "sites": [["Ru", "2a", 0, 0, 0], ["P", "4e", 0.2151, 0.1911, 0.7485], ["P", "4e", 0.3797, 0.6493, 0.0888]], "relaxed_in": "r²SCAN", "starting_structure": "a calculated one from the Materials Project"}, "values": {"refractive_index_at_long_wavelengths": 3.75, "electronic_permittivity": 14.0, "refractive_index_at_589_nm": 4.3, "refractive_index_at_589_nm_by_polarisation": {"at 32° from a": 4.08, "at 42° from c": 4.36, "along b": 4.47}, "birefringence_at_long_wavelengths": 0.093, "birefringence_at_589_nm": 0.388, "abbe_number": null, "onset_of_direct_absorption_at_1_per_μm_eV": 1.64, "onset_above_band_gap_eV": 0.15, "onset_of_direct_absorption_at_10_per_μm_eV": 2.33, "direct_absorption_at_589_nm_per_μm": 6.0, "efficiency_of_an_ideal_solar_cell_0.5_μm_thick_by_direct_absorption_percent": 26.0}, "ground_state": {"method": "r²SCAN", "program": "dft", "energy_above_hull_meV_per_atom": 17, "magnetic_order": "none"}, "notes_on_the_results": {"notes": ["Every transition is moved up by 0.58 eV, which makes the least direct gap 1.61 eV, as in HSE06. The band gap in HSE06 is 1.49 eV, and without phonons nothing is absorbed between the two.", "The transition across r²SCAN's least direct gap, at a point near k = (0.25, 0.21, −0.39), is weak: its Kane energy 2|p|²/m is 0.25 eV, as a mean over polarisations. The first transition at that point whose mean Kane energy is 1 eV or more lies 1.54 eV higher.", "Some polarisation reaches 1 per μm at 1.62 eV, and at 1.75 eV all of them do, a spread of 0.13 eV. The first polarisation lies along b and the last at 5° from c, 90° apart.", "Up to 9 eV, the mean ε₂, smoothed, has a peak of 22 at 5.3 eV.", "Light of 589 nm lies above the direct gap, so the index there is the real part of a complex one, which we haven't tested and which can change fast with the wavelength. The mean index rises by 0.1987 from 656 to 486 nm, for an Abbe number of 16.7, which doesn't count, since the crystal absorbs at or near those wavelengths.", "Sunlight (AM1.5G) offers 29.3 mA/cm² above the band gap of 1.49 eV, of which a film 500 nm thick on a mirror, with no reflection at its front, absorbs 23.8 by direct transitions. With only the radiative loss of a perfect absorber with that gap, a film's efficiency would be 26.0%.", "The remaining notes are on the crystal's structure and ground state.", "The crystal lies 17 meV per atom above another structure of this formula, a measured one (COD 1534314) in space group P-1.", "At its size, the gap in r²SCAN is typically 20 to 40% too narrow, by our tests, and can be under half the real one."]}, "run_times": {"this_property": ["HSE06 single point with band energies (10 atoms, 96 k-points, bands at 7 k-points): 23 s on 16 vCPUs (AMD EPYC).", "r²SCAN single point with independent-particle optics, 2 runs (10 atoms, 224 k-points): 9 s (1 k-point for the optics, 24 empty bands) and 3.5 min (43 empty bands) on 4 vCPUs (AMD EPYC).", "Together these used 21 vCPU-minutes."]}}